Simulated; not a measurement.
{"formula": "Be2SiO4", "space_group": "R-3", "property": "Seebeck coefficient against doping and temperature", "of": {"carriers": "holes"}, "method": {"name": "Boltzmann equation at a constant relaxation time, on r²SCAN's bands with spin–orbit coupling", "program": "The DFT code and BoltzTraP2 26.3.1", "known_error": "In our only tests with gaps over 1 eV in r²SCAN, on three oxides and TiCoSb, whose gaps reach 2.2 eV, it fell short of all 14 measured coefficients, typically by a third."}, "notes": ["BoltzTraP2 interpolated the bands from 164 k-points that symmetry leaves distinct, and misses further points near the edges by about 1 meV.", "Each mass is that of one parabolic band with as many holes and the same conductivity or Seebeck coefficient.", "The values without an axis are for grains of all orientations side by side.", "While one sign of carrier conducts, the coefficient depends on how the relaxation time changes with energy, and not on its length. The second set of values has scattering in proportion to the density of states, which in doped crystals missed measurements by more, nearly always falling short, and sometimes had the wrong sign.", "Doping only moves the Fermi level in the static crystal's bands, which is crude at 10²¹ per cm³. Phonon drag and polarons are left out, and whether the crystal can be so doped or so heated isn't calculated.", "The remaining notes are on the crystal's structure and ground state.", "The gap in r²SCAN is typically 20 to 30% too narrow, by our tests."], "caution": "Some of these results are doubtful; see the notes after them.", "values": {"net_doping_per_cm3": [1e+18, 1e+19, 1e+20, 1e+21], "seebeck_coefficient_microvolt_per_K": {"300 K": [716, 518, 324, 154], "600 K": [800, 602, 404, 210], "900 K": [833, 634, 436, 238]}, "seebeck_coefficient_with_scattering_by_density_of_states_microvolt_per_K": {"300 K": [625, 427, 238, 113], "600 K": [758, 560, 365, 188], "900 K": [815, 616, 419, 228]}, "seebeck_coefficient_by_axis_microvolt_per_K": {"a": {"300 K": [690, 492, 298, 124], "600 K": [769, 571, 373, 180], "900 K": [806, 608, 409, 212]}, "c": {"300 K": [782, 584, 390, 202], "600 K": [841, 643, 444, 242], "900 K": [859, 660, 462, 260]}}, "conductivity_over_relaxation_time_1e18_per_ohm_m_s": {"300 K": [0.0077, 0.077, 0.75, 6.8], "600 K": [0.0065, 0.065, 0.64, 6.2], "900 K": [0.0059, 0.059, 0.58, 5.7]}, "conductivity_over_relaxation_time_by_axis_1e18_per_ohm_m_s": {"a": {"300 K": [0.0084, 0.083, 0.8, 6.3], "600 K": [0.0055, 0.055, 0.55, 4.8], "900 K": [0.0044, 0.044, 0.43, 4.0]}, "c": {"300 K": [0.0064, 0.064, 0.65, 7.7], "600 K": [0.0084, 0.084, 0.84, 8.9], "900 K": [0.0089, 0.089, 0.89, 9.0]}}, "fermi_level_below_the_valence_band_top_eV": {"300 K": [-0.15, -0.09, -0.03, 0.05], "600 K": [-0.36, -0.24, -0.12, 0.01], "900 K": [-0.58, -0.4, -0.22, -0.03]}, "conductivity_mass_in_electron_masses": {"300 K": [3.6, 3.7, 3.7, 4.2], "600 K": [4.3, 4.3, 4.4, 4.5], "900 K": [4.8, 4.8, 4.8, 5.0]}, "seebeck_mass_in_electron_masses": {"300 K": [5.6, 5.6, 5.7, 6.3], "600 K": [5.4, 5.4, 5.4, 5.2], "900 K": [4.6, 4.6, 4.6, 4.4]}, "highest_power_factor_over_relaxation_time_1e10_W_per_m_K2_s": {"300 K": 16, "600 K": 27, "900 K": 32}, "doping_at_that_power_factor_per_cm3": {"300 K": 1e+21, "600 K": 1e+21, "900 K": 1e+21}, "seebeck_coefficient_at_that_power_factor_microvolt_per_K": {"300 K": 154, "600 K": 210, "900 K": 238}, "gap_of_these_bands_eV": 6.7}, "structure": {"cell": {"a": 12.465, "c": 8.241}, "sites": [["Be", "18f", 0.0156, 0.21, 0.4156], ["Be", "18f", 0.0174, 0.2117, 0.0844], ["Si", "18f", 0.0159, 0.2115, 0.7499], ["O", "18f", 0, 0.6671, 0.5834], ["O", "18f", 0.0868, 0.2089, 0.5847], ["O", "18f", 0.0881, 0.2095, 0.2498], ["O", "18f", 0.0877, 0.2098, 0.9152]], "relaxed_in": "r²SCAN", "starting_structure": "a measured one from the Crystallography Open Database"}, "ground_state": {"method": "r²SCAN", "program": "dft", "energy_above_hull_meV_per_atom": 0, "magnetic_order": "none"}, "notes_on_the_results": {"notes": ["The bands have a gap of 6.70 eV, against a gap of 6.70 eV without spin–orbit coupling.", "Within 0.3 eV of their top, the valence bands have maxima at a point near k = (0, 0, 0.4) (2 valleys), at a point near the zone-boundary point k = (1, 0, 0) (2 valleys, 0.11 eV lower) and at a point near k = (1, 0, 0.15) (2 valleys, 0.18 eV lower). Here k is in the reciprocal axes of the conventional cell. Valleys with a barrier of under 15 meV between them count as one.", "The highest power factor is sought among the dopings of 10¹⁷ to 10²¹ per cm³ that give the coefficient the carriers' own sign, and leave the Fermi level within 0.5 eV of the gap. At 300, 600 and 900 K it is still rising at one of those limits."]}, "run_times": {"this_property": ["r²SCAN+SOC single point with band energies, 3 runs (42 atoms, 3×3×3 k-mesh): from 23 s (bands at 27 k-points) to 84 s (bands at 138 k-points) on 16 vCPUs, summing to 2.3 min.", "BoltzTraP2, band interpolation and Boltzmann transport (42 atoms, 17 bands, 164 irreducible k-points): 6 s on 4 vCPUs (AMD EPYC).", "BoltzTraP2, band interpolation and search for valleys (42 atoms, 17 bands, 164 irreducible k-points): 3 s on 4 vCPUs (AMD EPYC).", "Together these used 37 vCPU-minutes."]}}